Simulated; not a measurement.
{"material": "amorphous In₅₇Sn₄₃ oxide", "family": "amorphous oxide semiconductors", "design": {"base": "Sn", "second": "In", "second_percent": 57, "third": null, "third_percent": 0, "fourth": null, "fourth_percent": 0}, "nominal_atomic_percent": {"In": 20.99, "O": 63.17, "Sn": 15.84}, "method": "One cell of this glass, which learned potentials quenched from the melt and DFT then relaxed. One cell's values scatter about the glass's. Springs kept the hot anions from pairing. So fast a quench leaves more disorder than a real glass has, and the composition may really crystallise or unmix. VASP then calculated the cells in r²SCAN+rVV10 at one k-point, without spin. A cell counts as relaxed if no force is over 0.15 eV/Å. A learned potential proposes how the ions follow a strain or a field, and directions in which it slides are pinned. That can leave one cell's modulus a fifth too high. The moduli are Voigt's averages, an upper bound. Neighbours are counted within 1.32 times the cation's usual distance to its three nearest anions, and their means are over the cations. The mean bond length averages each kind of bond's median. The formation energy is from the elements' crystals and molecules, whose runs had their own cutoff and k-meshes, with no correction. The electrons' responses are plain r²SCAN's. ε∞ is from our DFT code, by perturbation theory on a 3×3×3 mesh, with the cells as VASP had relaxed them. The ions' part of κ is VASP's, with Born charges from a finite field at one k-point. The spectrum is VASP's, of independent electrons on a 3×3×3 mesh, with the empty bands raised by HSE06's shift. Tauc's line is fitted where α is 30,000 to 200,000 per cm, and no gap is given where it ends well below the cells' lowest transitions. The index is at 633 nm, from our DFT code's ε∞, with that spectrum's dispersion.", "check_against_measurements": {"summary": "Against measurements on dense films and bulk glasses of oxides and oxynitrides, this method's mean error, and its root-mean-square error in a change, were: density 1% low and 5% (45 cases); Young's modulus 18% low and 21% (29 cases); index 1% high and 3% (34 cases); dielectric constant κ 3% low and 37% (76 cases); Tauc gap 13% low and 23% (31 cases, and 1 with no value). Over amorphous materials of all sorts, they were 1% high and 2% for 50 bond lengths, and 1% high and 13% for 53 coordination numbers. No formation energy or thermal conductivity was compared. Those cases had ε∞ from VASP's finite field at one k-point, so the index and κ with our DFT code's ε∞ haven't been compared with measurements.", "properties": {"density": {"bar": "met", "least_change_taken_as_resolved": "12%"}, "Young's modulus": {"bar": "missed, with an error in a change of 21% (23% among films), against a bar of 11% and 64% for predicting no change", "least_change_taken_as_resolved": "26%"}, "refractive index": {"bar": "missed, with an error in a change of 4.1% among films, against a bar of 3.5% and 19% for predicting no change", "least_change_taken_as_resolved": "7%"}, "dielectric constant κ": {"bar": "missed, with an error in a change of 37% (45% among films), against a bar of 15% and 90% for predicting no change", "least_change_taken_as_resolved": "57%"}, "mean bond length": {"bar": "missed, with an error in a change of 2.7% among films, against a bar of 2% and 22% for predicting no change", "least_change_taken_as_resolved": "4%"}, "mean coordination number": {"bar": "missed, with an error in a change of 13% (15% among films), against a bar of 10% and 69% for predicting no change", "least_change_taken_as_resolved": "17%"}}}, "atoms_in_the_cell": {"In": 20, "O": 62, "Sn": 16}, "density_g_per_cm3": 6.797, "youngs_modulus_gpa": 110.115, "mean_coordination": 5.833, "mean_bond_length_angstrom": 2.129, "formation_energy_ev_per_atom": -1.772, "static_dielectric_constant": 16.781, "refractive_index": 2.189, "tauc_gap_ev": 2.088, "bulk_modulus_gpa": 105.03, "shear_modulus_gpa": 41.545, "electronic_dielectric_constant": 4.474, "hse06_gap_between_levels_at_gamma_ev": 1.995, "failures": [], "structure_from_the_learned_potential": {"cubic_cell_side_angstrom": 10.829, "positions_angstrom": {"In": [[6.531, 0.891, 4.755], [6.357, 5.556, 6.513], [4.165, 0.374, 10.057], [10.329, 7.142, 1.421], [9.445, 3.981, 1.729], [9.525, 8.765, 9.224], [3.152, 6.621, 5.989], [3.887, 3.416, 8.041], [9.08, 5.712, 9.447], [3.472, 7.035, 1.898], [10.384, 1.843, 10.249], [1.61, 9.76, 4.626], [0.247, 7.119, 6.63], [1.072, 4.883, 3.729], [5.841, 8.208, 8.365], [6.974, 8.389, 0.684], [2.393, 8.071, 9.195], [5.144, 5.652, 10.144], [7.556, 0.289, 8.352], [9.975, 1.451, 4.455]], "O": [[9.421, 7.484, 5.214], [10.723, 9.075, 2.235], [4.933, 3.625, 9.76], [5.288, 8.372, 2.338], [4.116, 9.398, 8.614], [7.129, 7.637, 6.843], [2.689, 9.033, 1.511], [7.757, 4.823, 2.618], [6.266, 2.81, 1.117], [5.619, 3.258, 4.128], [6.256, 10.543, 6.822], [2.164, 10.41, 9.871], [3.736, 9.752, 4.108], [6.514, 1.178, 10.005], [9.955, 4.329, 8.077], [8.134, 1.679, 5.701], [1.177, 0.799, 3.886], [7.09, 9.471, 4.443], [8.591, 2.095, 8.643], [2.087, 6.678, 7.716], [6.4, 6.465, 4.485], [10.427, 2.78, 5.993], [10.092, 5.723, 3.028], [5.472, 7.621, 10.434], [5.387, 10.346, 0.605], [2.647, 3.4, 3.419], [7.4, 9.288, 9.372], [8.095, 10.089, 1.143], [9.566, 7.068, 8.038], [1.118, 5.186, 5.785], [8.32, 7.759, 2.592], [3.182, 0.988, 1.423], [8.189, 4.849, 5.614], [4.559, 1.24, 5.466], [9.163, 10.085, 7.418], [1.475, 7.812, 5.086], [10.452, 5.224, 0.182], [6.83, 3.757, 7.704], [5.131, 6.226, 8.088], [8.803, 7.429, 10.776], [2.182, 10.63, 6.547], [1.273, 3.095, 0.557], [3.806, 6.713, 4.001], [0.675, 1.882, 8.467], [1.673, 5.843, 1.897], [5.742, 0.616, 2.877], [4.108, 1.289, 8.249], [4.505, 8.438, 6.205], [3.018, 6.404, 10.503], [2.509, 2.771, 6.518], [0.681, 8.869, 8.001], [9.792, 10.102, 4.749], [8.724, 2.548, 0.424], [10.399, 10.58, 9.822], [0.29, 0.819, 1.227], [0.668, 8.061, 10.611], [8.384, 0.936, 3.049], [7.35, 4.977, 10.275], [2.034, 4.213, 8.89], [10.776, 3.065, 3.064], [4.781, 5.397, 1.456], [4.312, 4.626, 6.193]], "Sn": [[6.988, 0.94, 1.294], [8.62, 3.261, 6.85], [1.659, 4.941, 10.788], [6.974, 3.102, 9.757], [4.196, 10.563, 6.838], [1.613, 1.967, 2.253], [4.207, 10.255, 2.239], [8.339, 8.982, 6.01], [0.979, 9.868, 0.658], [0.876, 3.665, 7.268], [8.894, 9.703, 2.974], [5.286, 8.171, 4.351], [0.977, 10.789, 8.178], [5.899, 4.196, 2.462], [8.364, 6.208, 4.05], [3.817, 3.029, 4.997]]}}, "structure_relaxed_by_dft": {"cubic_cell_side_angstrom": 10.822, "positions_angstrom": {"In": [[6.522, 0.894, 4.747], [6.351, 5.548, 6.508], [4.153, 0.376, 10.053], [10.336, 7.13, 1.427], [9.422, 3.97, 1.733], [9.522, 8.751, 9.237], [3.149, 6.617, 5.988], [3.879, 3.409, 8.035], [9.065, 5.702, 9.441], [3.466, 7.037, 1.892], [10.368, 1.842, 10.24], [1.599, 9.749, 4.606], [0.247, 7.109, 6.632], [1.076, 4.892, 3.727], [5.829, 8.211, 8.349], [6.961, 8.391, 0.678], [2.397, 8.064, 9.185], [5.134, 5.651, 10.132], [7.56, 0.282, 8.359], [9.976, 1.463, 4.436]], "O": [[9.419, 7.478, 5.218], [10.718, 9.075, 2.239], [4.918, 3.616, 9.762], [5.291, 8.361, 2.334], [4.102, 9.399, 8.609], [7.125, 7.633, 6.836], [2.686, 9.036, 1.517], [7.745, 4.815, 2.629], [6.259, 2.817, 1.124], [5.624, 3.235, 4.128], [6.253, 10.538, 6.828], [2.151, 10.422, 9.859], [3.741, 9.746, 4.109], [6.508, 1.173, 10.002], [9.947, 4.325, 8.072], [8.123, 1.689, 5.686], [1.19, 0.807, 3.884], [7.089, 9.476, 4.443], [8.587, 2.097, 8.634], [2.086, 6.665, 7.719], [6.394, 6.455, 4.484], [10.424, 2.773, 5.984], [10.083, 5.719, 3.029], [5.455, 7.623, 10.422], [5.387, 10.331, 0.594], [2.66, 3.404, 3.406], [7.401, 9.268, 9.362], [8.093, 10.085, 1.136], [9.559, 7.062, 8.037], [1.122, 5.181, 5.781], [8.309, 7.76, 2.603], [3.182, 0.984, 1.424], [8.193, 4.843, 5.611], [4.547, 1.23, 5.45], [9.176, 10.09, 7.417], [1.475, 7.809, 5.094], [10.445, 5.196, 0.174], [6.823, 3.753, 7.701], [5.123, 6.22, 8.078], [8.794, 7.411, 10.784], [2.172, 10.611, 6.541], [1.317, 3.087, 0.553], [3.799, 6.708, 3.994], [0.671, 1.884, 8.461], [1.659, 5.851, 1.896], [5.754, 0.611, 2.865], [4.11, 1.291, 8.24], [4.502, 8.434, 6.208], [3.019, 6.403, 10.499], [2.505, 2.763, 6.505], [0.684, 8.856, 7.998], [9.792, 10.105, 4.747], [8.706, 2.52, 0.438], [10.377, 10.575, 9.825], [0.293, 0.828, 1.228], [0.667, 8.055, 10.609], [8.396, 0.953, 3.032], [7.336, 4.97, 10.274], [2.034, 4.207, 8.881], [10.778, 3.071, 3.056], [4.765, 5.39, 1.453], [4.32, 4.622, 6.181]], "Sn": [[7.004, 0.955, 1.29], [8.618, 3.254, 6.845], [1.66, 4.935, 10.778], [6.951, 3.1, 9.745], [4.187, 10.56, 6.829], [1.62, 1.972, 2.252], [4.218, 10.247, 2.236], [8.34, 8.98, 6.012], [0.982, 9.868, 0.663], [0.877, 3.662, 7.259], [8.887, 9.7, 2.972], [5.283, 8.162, 4.349], [0.953, 10.78, 8.167], [5.884, 4.199, 2.471], [8.363, 6.206, 4.051], [3.814, 3.026, 4.991]]}}, "run_times": ["melt and quench on the learned potential PET-MAD-S 1.6 (98 atoms): 10,364 s on 4 vCPUs (Intel Xeon).", "r²SCAN response to a field in our DFT code, 4 runs (98 to 103 atoms): 29 to 44 s each on one H100."]}